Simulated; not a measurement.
{"formula": "Cu7Ag", "space_group": "Fm-3m", "property": "core-level shift in X-ray photoemission", "of": {"line": "Cu 2p", "reference": "copper, in space group 225"}, "method": {"name": "r²SCAN without spin–orbit coupling, with a core electron lifted to the Fermi level on one atom in a supercell of 64 atoms, and the valence electrons relaxed (ΔSCF). Our own script subtracts the reference crystal's result", "program": "VASP 6.6.1", "known_error": "In our tests on 43 lines of metals it missed the measured shifts by 0.3 eV on average, and Pd's and Pt's in intermetallics were about 0.6 too high."}, "notes": ["The sites of Cu are numbered as the structure lists them, and a value without a site is the mean over its atoms.", "A positive shift is a higher binding energy than the reference's. The initial-state part is from the level's depth in the ground state, and the screening part is positive where the hole is screened less well than in the reference. Satellites, vibrations and surfaces are left out.", "The level's depth is from the crystal's own cell, and the screening part from two runs of the supercell with the same settings, with the hole and without. There the hole's atom is a species of its own, and the others may have softer PAW files.", "The reference was calculated at its measured structure."], "structure": {"cell": {"a": 7.315}, "sites": [["Cu", "4a", 0, 0, 0], ["Cu", "24d", 0, 0.25, 0.25], ["Ag", "4b", 0.5, 0.5, 0.5]], "relaxed_in": "r²SCAN", "starting_structure": "an ordered model of a disordered alloy, made by putting other elements into a structure from the Materials Project or the Crystallography Open Database and relaxing it with the learned potential PET-OMat"}, "values": {"binding_energy_from_the_fermi_level_eV": 932.74, "binding_energy_shift_eV": 0.04, "initial_state_part_eV": -0.06, "screening_part_eV": 0.1, "binding_energy_from_the_fermi_level_by_site_eV": {"Cu1": 932.72, "Cu2": 932.74}, "binding_energy_shift_by_site_eV": {"Cu1": 0.02, "Cu2": 0.04}, "initial_state_part_by_site_eV": {"Cu1": 0.0, "Cu2": -0.07}, "screening_part_by_site_eV": {"Cu1": 0.03, "Cu2": 0.11}, "counted_from": "the Fermi level", "reference_counted_from": "the Fermi level"}, "ground_state": {"method": "r²SCAN", "program": "our DFT code", "energy_above_hull_meV_per_atom": 71, "magnetic_order": "none"}, "notes_on_the_results": {"notes": ["The remaining notes are on the crystal's structure and ground state.", "Another structure of this formula, one from OQMD in space group Pmmm, lies 20 meV per atom below the crystal."]}, "run_times": {"this_property": ["VASP, r²SCAN ground state with its core levels, 2 runs: 18 s (1 atom, 26×26×26 k-mesh) and 32 s (8 atoms, 1,024 k-points) on 16 vCPUs (AMD EPYC).", "VASP, r²SCAN ΔSCF core-level binding energy from a ground state and a core-hole run, 3 runs: from 3.9 min (27 atoms, 4×4×4 k-mesh) to 12 min (64 atoms, 3×3×3 k-mesh) on 16 vCPUs, summing to 26 min.", "Together these used 7.2 vCPU-hours.", "Its runs, timed or not, include those on its reference."]}}